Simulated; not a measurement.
{"formula": "RbTbIn2I6", "space_group": "R3", "property": "orbital make-up of the electronic states", "method": {"name": "r²SCAN+rVV10, with Löwdin's projections of the states", "program": "our DFT code", "known_error": "In our tests on 61 crystals, our DFT code and VASP agreed within 0.05 eV on a centre and 1 point on a share nine times in ten, but another choice of orbitals often changes a share by 10 to 60% of itself, and typically moves a centre by 0.1 eV, or by 0.3 for an early metal's d and 0.7 for a metal's p."}, "notes": ["Our DFT code projects the states on free atoms' orbitals, made orthogonal by Löwdin's method, and our own script averages over energy, so counts and shares are approximate.", "A shell's centre is the mean energy of the middle 80% of its filled states, over all its element's atoms, and its marks are the means around their 10% and 90% points. Its count includes its share of the bonds, so a formally empty shell has one too.", "Energies are from the valence-band top, and states are counted down to −17 eV. A shell may have gaps between its marks, so its centre is a mean and needn't be a level. Weight in a distant band can pull a mark far out, and the centre too.", "The shares of the highest filled and the lowest empty state are means over any states that are degenerate with them. Those within 0.3 eV can differ, since a flatter band nearby can outweigh that state.", "The rest of the states lies in shells that aren't named, such as most elements' outer s, or in no orbital, as between the atoms. Most metals' empty p shells aren't projected on, so their neighbours' counts and shares take in part of that weight.", "The d shell of Tb is wide enough to take in part of the neighbours' states, so its weight in the filled states can be too high.", "These states are calculated without spin–orbit coupling, which would split I 5p, In 5p and Rb 4p.", "The remaining notes are on the crystal's structure and ground state.", "Tb is calculated as trivalent, with its 4f electrons held in the core, so their moment and levels are left out. Its PAW file is pslibrary's, regenerated with an added f projector that was set by agreement with VASP.", "The ground state leaves out spin–orbit coupling, which may narrow its gap.", "The gap in r²SCAN+rVV10 is usually too narrow, but the 4f levels that are left out, above all Pr's and Tb's, can really lie inside a wide gap, and make the real one narrower still."], "caution": "The crystal's structure or ground state is in some doubt; see the notes after the results.", "structure": {"cell": {"a": 8.631, "c": 21.323}, "sites": [["Rb", "3a", 0, 0, 0], ["Tb", "3a", 0, 0, 0.4821], ["In", "3a", 0, 0, 0.2785], ["In", "3a", 0, 0, 0.7996], ["I", "9b", 0.0238, 0.7349, 0.3928], ["I", "9b", 0.0368, 0.3086, 0.5601]], "relaxed_in": "r²SCAN+rVV10", "starting_structure": "a calculated one from the Alexandria database"}, "values": {"filled_shells": {"Rb 4p": {"electrons_per_atom": 6.0, "centre_eV": -10.85, "lower_mark_eV": -11.0, "upper_mark_eV": -10.8}, "Tb 5d": {"electrons_per_atom": 1.8, "centre_eV": null, "lower_mark_eV": null, "upper_mark_eV": -1.4}, "In 5s": {"electrons_per_atom": 1.9, "centre_eV": -2.84, "lower_mark_eV": -4.7, "upper_mark_eV": -0.3}, "In 5p": {"electrons_per_atom": 1.0, "centre_eV": null, "lower_mark_eV": null, "upper_mark_eV": -1.5}, "I 5p": {"electrons_per_atom": 5.4, "centre_eV": -2.18, "lower_mark_eV": -3.4, "upper_mark_eV": -1.1}}, "shares_within_0.3_eV_of_the_valence_band_top_percent": {"I 5p": 53, "In 5s": 39, "Tb 5d": 4, "In 5p": 2, "the rest": 2}, "shares_within_0.3_eV_of_the_conduction_band_bottom_percent": {"Tb 5d": 67, "In 5p": 20, "I 5p": 6, "the rest": 7}, "shares_of_the_highest_filled_state_percent": {"I 5p": 52, "In 5s": 40, "Tb 5d": 4, "In 5p": 2, "the rest": 1}, "shares_of_the_lowest_empty_state_percent": {"Tb 5d": 66, "In 5p": 25, "I 5p": 3, "the rest": 7}}, "ground_state": {"method": "r²SCAN+rVV10", "program": "our DFT code", "energy_above_hull_meV_per_atom": 63, "magnetic_order_without_4f_moments": "none"}, "notes_on_the_results": {"notes": ["Part of Tb 5d lies far down, among the s bands, which pull its lower mark down to −10.6 eV, and can pull its centre too, which comes out at −3.21 eV, so neither is given as a value.", "Part of In 5p lies far down, among the s bands, which pull its lower mark down to −12.4 eV, and can pull its centre too, which comes out at −3.83 eV, so neither is given as a value.", "The highest energy at which Rb 4p holds most of the states is −10.80 eV, and the next band begins 5.95 eV above that.", "The remaining notes are on the crystal's structure and ground state.", "The crystal's relaxation moved far from the starting structure."]}, "run_times": {"this_property": ["Our DFT code, r²SCAN+rVV10 single point with density of states (10 atoms, 4×4×4 k-mesh, 8×8×8 k-mesh for the density of states): 51 s on 16 vCPUs (Intel Xeon)."]}}